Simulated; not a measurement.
{"formula": "TlAgBaF6", "space_group": "P312", "property": "band gap", "method": {"name": "HSE06, without phonons or spin–orbit coupling, but for the values that name the coupling", "program": "dft", "known_error": "In our tests on 80 compounds of Cu or Ag, HSE06 missed the measured gap by 0.35 eV on average, and was usually too narrow."}, "notes": ["HSE06's band edges were sought on its k-mesh, at points where the ground state's bands lie at or near their edges, and where its own levels pointed to a narrower gap. So a place that symmetry doesn't fix is usually taken from those bands, and is only rough.", "The change that spin–orbit coupling makes to the gap is from HSE06 made self-consistent with it.", "In our tests on five halides of Tl or Pb, HSE06's gap with the coupling was 0.4 to 1.0 eV narrower than the measured one.", "Coordinates of k are in the reciprocal axes of the conventional cell."], "values": {"band_gap_eV": 3.29, "gap_type": "indirect", "valence_top_at": "near k = (0.66, −0.32, 0.15)", "conduction_bottom_at": "Γ", "least_direct_gap_eV": 3.33, "least_direct_gap_at": "Γ", "band_gap_with_spin_orbit_eV": 3.21, "least_direct_gap_with_spin_orbit_eV": 3.25}, "structure": {"cell": {"a": 6.034, "c": 5.486}, "sites": [["Tl", "1a", 0, 0, 0], ["Ag", "1c", "1/3", "2/3", 0], ["Ba", "1f", "2/3", "1/3", 0.5], ["F", "6l", 0.2998, 0.0013, 0.779]], "relaxed_in": "r²SCAN", "starting_structure": "a calculated one from the Alexandria database"}, "ground_state": {"method": "r²SCAN", "program": "dft", "energy_above_hull_meV_per_atom": 78, "band_gap_eV": 1.81, "band_gap_with_spin_orbit_eV": 1.73, "magnetic_order": "none"}, "run_times": {"this_property": ["HSE06 single point with band energies, 2 runs (9 atoms): 19 s (3×3×3 k-mesh, bands at 1 k-point) and 28 s (80 k-points, bands at 3 k-points) on 16 vCPUs (Intel Xeon).", "HSE06+SOC single point with band energies (9 atoms, 3×3×3 k-mesh, bands at 1 k-point): 95 s on 16 vCPUs (Intel Xeon).", "Together these used 38 vCPU-minutes."]}}